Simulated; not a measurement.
{"formula": "ZnGa2Se4", "space_group": "P-42m", "property": "point defect", "of": {"defect": "interstitial H"}, "method": {"name": "r²SCAN supercell at one k-point, searched from several starting structures in PBEsol, corrected for its size, and set against HSE06's band edges", "program": "VASP 6.6.1, with our DFT code for the band edges and the permittivity, and pydefect 0.10.1 for the correction", "known_error": "Hydrogen's levels were 0.07 eV from measured ones on average in eight semiconductors; formation energies were 0.5 eV off for Schottky and Frenkel pairs, nearly all in halides, and a like calculation of neutral oxygen vacancies was 0.8 eV off."}, "notes": ["Charges from +1 to −1 were calculated, in a supercell of 56 atoms whose images lie 11.3 Å apart. There, at one mean-value k-point, away from Γ, VASP relaxed ten defect structures with PBEsol, and then, with r²SCAN, the best at each charge that the defect held. A relaxation stops, often at its first step in the second functional, once it is predicted to gain under 4 meV more in the first or 8 meV in the second, and that gain is counted. One that runs out of steps may have up to 50 meV left. The size correction (after Kumagai and Oba) uses a static permittivity of 9.9 to 10.2 by axis.", "H₂ is taken as no richer than at 1000 K and 1 bar, and all else is at 0 K.", "Only its likeliest places were calculated, so a lower one may have been missed. Only the nearest neighbours are listed, so longer bonds may be left out.", "The remaining notes are on the crystal's structure and ground state.", "The gap in r²SCAN is typically 20 to 30% too narrow, by our tests."], "caution": "The crystal's structure or ground state is in some doubt; see the notes after the results.", "values": {"host_band_gap_eV": 2.17, "stable_charges": [1, -1], "transition_levels": [{"charges": "+1/-1", "above_valence_band_eV": 1.79, "below_conduction_band_eV": 0.38}], "formation_energy_with_fermi_level_at_valence_band_top_eV": {"+1": 0.24, "-1": 3.83}, "formation_energy_with_fermi_level_in_mid_gap_eV": 1.33, "growth_for_these_energies": {"favours_the_defect": "most", "chemical_potentials_from_elements_at_0_K_eV": {"H": -0.71}, "in_equilibrium_with": ["H₂ gas at 1000 K and 1 bar"]}}, "structure": {"cell": {"a": 5.463, "c": 5.635}, "sites": [["Zn", "1a", 0, 0, 0], ["Ga", "2f", 0.5, 0, 0.5], ["Se", "4n", 0.2659, 0.2659, 0.2394]], "relaxed_in": "r²SCAN", "starting_structure": "a calculated one from the Alexandria database"}, "ground_state": {"method": "r²SCAN", "program": "our DFT code", "energy_above_hull_meV_per_atom": 9, "magnetic_order": "none"}, "notes_on_the_results": {"notes": ["Aligned by the mean electrostatic potential, HSE06's valence-band top lies 0.29 eV below r²SCAN's, and its conduction-band bottom 0.22 eV above r²SCAN's, whose gap is 1.67 eV with the supercell's settings. Unless it is said below, a deep level stays put while those edges move, so its depth changes by that edge's shift.", "The level (+1/−1) takes more than one electron at once (negative U), and there the charge 0 lies 0.36 eV higher by a hydrogen-like estimate.", "At a charge of +1, it has 1 Se at 1.53 Å. At a charge of −1, it has 2 Ga at 1.76 Å.", "The remaining notes are on the crystal's structure and ground state.", "The crystal lies 9 meV per atom above another structure of this formula, one from the Materials Project in space group I-4."]}, "run_times": {"this_property": ["Our DFT code, r²SCAN single point (7 atoms, 54 k-points): 7 s on 4 vCPUs (Intel Xeon).", "Our DFT code, HSE06 single point with band energies, 2 runs (7 atoms, 54 k-points, bands at 1 k-point): 20 to 42 s each on 16 vCPUs.", "Our DFT code, r²SCAN single point with band energies (7 atoms, 108 k-points, bands at 4 k-points): 8 s on 4 vCPUs (Intel Xeon).", "Our DFT code, r²SCAN DFPT Γ-point phonons, permittivity and Born charges with their ground state (7 atoms, 5×5×5 k-mesh, further k-points of its own for the field's response): 29 s on 16 vCPUs (AMD EPYC).", "pydefect, finite-size charge corrections, 10 runs: 2 s each on 4 vCPUs (AMD EPYC), summing to 20 s.", "Its runs, timed or not, include those on the perfect crystal, and any on an element, but not those behind its hull of competing phases."]}}